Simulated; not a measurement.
{"formula": "CsGdTeS", "space_group": "P-6m2", "property": "refractive index and optical absorption", "method": {"name": "r²SCAN+rVV10 by independent particles, moved to HSE06's gap, without excitons, local fields, phonons or spin–orbit coupling", "program": "dft", "known_error": "We have no test on magnets, and in our tests on 54 other crystals with direct gaps over 1.2 eV, it missed the refractive index measured below the gap by 3% on average."}, "notes": ["In a magnet one shift for all transitions is crude, and those within an ion's own shell, which colour many such crystals, are missing. If p, d or f levels of Te form a band edge, spin–orbit coupling mixes them, which can brighten a weak or forbidden transition, though not one that parity forbids, and can shrink the spread between polarisations. r²SCAN+rVV10 misplaces the f levels of Gd, so the transitions from or to them are unreliable.", "The onsets share the error of HSE06's gap. In our tests on 150 semiconductors to which it gave 1 to 4 eV, HSE06 missed the measured gap by 0.3 eV on average, and was up to about 1 eV too narrow in ionic ones.", "The remaining notes are on the crystal's structure and ground state.", "The gap in r²SCAN+rVV10 is typically 20 to 30% too narrow, by our tests.", "With spin–orbit coupling a gap in r²SCAN+rVV10 is usually too narrow, so it needn't be nearer the real one than the gap without.", "r²SCAN+rVV10 can choose the wrong magnetic order, or give one to a crystal that really has none."], "caution": "Some of these results are doubtful; see the notes after them.", "values": {"refractive_index_at_long_wavelengths": 2.41, "electronic_permittivity": 5.8, "refractive_index_at_589_nm": 2.68, "refractive_index_at_589_nm_by_polarisation": {"across c": 2.76, "along c": 2.52}, "birefringence_at_long_wavelengths": 0.104, "birefringence_at_589_nm": 0.254, "abbe_number": null, "onset_of_direct_absorption_at_1_per_μm_eV": 2.47, "onset_above_band_gap_eV": 0.55, "onset_of_direct_absorption_at_10_per_μm_eV": 2.7, "direct_absorption_at_589_nm_per_μm": 0.25, "efficiency_of_an_ideal_solar_cell_0.5_μm_thick_by_direct_absorption_percent": 13.4}, "structure": {"cell": {"a": 4.297, "c": 16.958}, "sites": [["Cs", "1a", 0, 0, 0], ["Cs", "1d", "1/3", "2/3", 0.5], ["Gd", "2i", "2/3", "1/3", 0.2281], ["Te", "2g", 0, 0, 0.3366], ["S", "2h", "1/3", "2/3", 0.1472]], "relaxed_in": "r²SCAN+rVV10", "starting_structure": "a calculated one from the Open Quantum Materials Database"}, "ground_state": {"method": "r²SCAN+rVV10", "program": "dft", "energy_above_hull_meV_per_atom": 33, "magnetic_order": "antiferromagnetic"}, "notes_on_the_results": {"notes": ["Every transition is moved up by 0.38 eV, which makes the least direct gap 1.92 eV, as in HSE06. That is also its band gap.", "The transition across r²SCAN+rVV10's least direct gap is weak: its Kane energy 2|p|²/m is 0.12 eV, as a mean over polarisations (0.17 across c and 0.00 along c). That is summed over the 4 transitions within about 0.03 eV of the lowest. The first transition at that point whose mean Kane energy is 1 eV or more lies 0.65 eV higher.", "Direct absorption that is under 1 per μm, but can still matter in a thick piece, begins at the least direct gap of 1.92 eV.", "Some polarisation reaches 1 per μm at 2.25 eV, and at 2.76 eV all of them do, a spread of 0.51 eV. By axis, it is first reached at 2.36 eV across c and 2.76 eV along c.", "Up to 9 eV, the mean ε₂, smoothed by 0.1 eV, has peaks of 6.4 at 3.4 eV, 7.7 at 6.3 eV and 6.2 at 7.6 eV.", "Light of 589 nm lies above the direct gap, so the index there is the real part of a complex one, which we haven't tested and which can change fast with the wavelength. The mean index rises by 0.4469 from 656 to 486 nm, for an Abbe number of 3.8, which doesn't count, since the crystal absorbs at or near those wavelengths.", "Sunlight (AM1.5G) offers 16.5 mA/cm² above the band gap of 1.92 eV, of which a film 500 nm thick on a mirror, with no reflection at its front, absorbs 9.1. With only the radiative loss of a perfect absorber with that gap, a film's efficiency would be 13.4%.", "The order of its spins splits polarisations that the given structure makes alike, so the spread of the onsets is unsure, and the birefringence may owe something to that order.", "Spin–orbit coupling, which is left out, narrows the band gap by an estimated 0.22 eV, and may move the onsets by as much. The absorption at 589 nm could then be much stronger."]}, "run_times": {"this_property": ["HSE06 single point with band energies (16 atoms, 18 k-points, bands at 7 k-points, spin-polarised): 3.5 min on 16 vCPUs (Intel Xeon).", "PBEsol+U single point (16 atoms, 6 k-points, spin-polarised): 16 s on 4 vCPUs (Intel Xeon).", "HSE06 single point (16 atoms, 18 k-points, spin-polarised): 79 s on 16 vCPUs (Intel Xeon).", "r²SCAN+rVV10 single point with independent-particle optics (16 atoms, 200 k-points, 239 bands, k·p interpolation between the k-points, spin-polarised): 8.9 min on 16 vCPUs (Intel Xeon).", "r²SCAN+rVV10 single point with independent-particle optics (16 atoms, 200 k-points, 1 k-point for the optics, 80 empty bands, spin-polarised): 2.6 min on 16 vCPUs (Intel Xeon).", "Together these used 4.4 vCPU-hours."]}}